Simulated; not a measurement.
{"material": "amorphous As₁₆Te₅₈Se₂₆", "nominal_atomic_percent": {"As": 16.0, "Se": 26.0, "Te": 58.0}, "how_its_cells_were_made": "A learned potential (a NEP) cooled 6 melts of about 100 atoms (starting temperature 1200 K) at 0.7 K/ps, under 0.3 GPa, and another, PET-MAD, annealed them. VASP, in r²SCAN+rVV10 without spin, then relaxed each glass's atoms and volume at 0 K. The melts were cooled under a load, which was chosen to bring six trial glasses near their measured densities. So fast a quench leaves more disorder than a real glass has, and the composition may really crystallise or unmix.", "cell": "Number 4 of 6. One cell's values scatter about the glass's.", "atoms_in_the_cell": {"As": 16, "Se": 26, "Te": 58}, "structure": {"method": "A learned potential's quench, last relaxed in r²SCAN+rVV10 by our DFT code.", "cubic_cell_side_angstrom": 14.873, "positions_angstrom": {"As": [[3.9, 1.27, 5.05], [9.42, 2.51, 5.47], [12.19, 1.05, 2.68], [14.41, 10.42, 5.05], [10.49, 12.48, 2.25], [2.51, 4.27, 5.71], [8.22, 12.59, 7.12], [5.06, 12.85, 0.34], [2.16, 3.08, 11.91], [4.99, 1.58, 1.09], [0.49, 7.37, 6.7], [2.55, 12.36, 4.74], [4.04, 8.17, 7.31], [9.39, 5.84, 11.33], [12.35, 10.81, 0.24], [9.64, 0.6, 8.45]], "Se": [[11.45, 3.73, 9.88], [1.42, 14.02, 3.44], [4.83, 11.94, 2.56], [1.6, 10.31, 3.79], [11.73, 12.78, 8.02], [10.65, 9.53, 1.43], [14.57, 2.87, 0.33], [10.06, 14.86, 2.8], [1.54, 4.33, 7.95], [13.61, 8.13, 4.43], [12.9, 12.33, 2.05], [8.08, 13.81, 9.16], [10.33, 4.85, 13.36], [11.75, 1.75, 6.32], [0.39, 9.7, 7.23], [14.68, 11.58, 13.5], [2.71, 7.28, 5.49], [1.72, 0.09, 13.32], [5.49, 6.28, 7.72], [11.97, 9.57, 7.96], [4.75, 3.3, 6.16], [7.36, 4.57, 11.07], [6.4, 11.3, 7.94], [1.64, 1.89, 5.62], [7.9, 1.93, 7.37], [6.59, 14.65, 0.86]], "Te": [[1.74, 6.72, 8.99], [14.39, 8.42, 1.9], [0.6, 2.37, 2.79], [8.29, 8.31, 5.72], [13.17, 6.27, 0.75], [14.07, 4.48, 4.17], [4.52, 9.42, 12.41], [13.57, 3.49, 6.7], [7.01, 2.76, 3.79], [8.08, 7.96, 12.31], [2.15, 9.46, 10.85], [10.07, 1.55, 10.86], [6.98, 11.06, 14.44], [7.61, 7.64, 8.35], [5.64, 6.41, 11.94], [8.3, 14.66, 12.51], [9.22, 4.7, 6.85], [13.25, 14.32, 9.34], [1.63, 5.67, 12.14], [0.77, 12.8, 9.0], [10.98, 9.19, 11.8], [2.72, 0.09, 0.88], [3.83, 4.69, 2.65], [11.36, 13.81, 5.62], [8.63, 3.08, 1.54], [6.19, 5.67, 3.86], [2.07, 5.58, 14.85], [12.29, 1.64, 14.86], [10.63, 7.28, 14.75], [12.81, 14.28, 13.14], [5.39, 2.93, 13.7], [5.59, 9.83, 5.74], [7.11, 12.2, 11.85], [13.16, 7.76, 10.94], [3.6, 11.08, 9.09], [2.5, 0.29, 8.99], [12.16, 7.03, 8.27], [4.57, 13.56, 10.6], [3.22, 9.62, 0.04], [0.47, 13.33, 6.01], [12.9, 3.74, 11.97], [1.97, 12.69, 12.32], [7.31, 12.03, 3.59], [10.75, 6.6, 5.51], [10.76, 12.65, 13.86], [10.24, 11.39, 4.67], [9.86, 9.98, 9.29], [4.5, 14.44, 7.0], [5.03, 8.33, 3.15], [11.16, 3.5, 2.84], [0.04, 2.29, 10.53], [4.91, 5.7, 0.09], [3.93, 3.02, 9.96], [7.58, 9.04, 2.16], [5.89, 1.28, 11.27], [8.23, 6.18, 1.79], [0.72, 9.19, 13.9], [7.15, 14.3, 5.28]]}}, "density": {"method": "The volume that VASP's r²SCAN+rVV10 gave after the learned potential's quench.", "known_error": "It was about 4% under the measured density in 32 chalcogenide glasses and films.", "g_per_cm3": 5.38}, "thermal_conductivity": {"method": "Calculated by the harmonic theory of Allen and Feldman, in r²SCAN+rVV10 without spin, by our plane-wave PAW DFT code. That relaxed the cell's atoms again at its volume, to 0.003 eV/Å, and found its force constants by perturbation theory, at 300 eV and Γ. They were interpolated to 4×4×4 wavevectors. The long-ranged forces of the Born charges are left out in this cell, and the levels there are smeared by 0.05 eV. A mode's diffusivity sums its couplings to the others by the heat flux, and we gave that sum's delta function a Gaussian's standard deviation of 0.29 meV, which is four spacings of the lower half of the modes. The modes have Bose–Einstein statistics, and the structure is frozen at every temperature. Anharmonicity, the long free paths of sound waves, any electrons' heat and a film's interfaces are left out.", "known_error": "It usually reads low, and it failed its check on changes. For about 35 chalcogenide glasses and films at room temperature, it gave a median of about 0.75 of the measured value, and 0.6 to 1.15 for eight in ten. Most bulk selenides read about 0.7, as did Ge₂Sb₂Te₅, the best-measured film, while one laboratory's films and two Te-rich glasses mostly read high. It followed the changes among bulk Ge–Ga–Se glasses, but among like tellurides it did worse than assuming none. Other temperatures are unchecked, and many such glasses soften or crystallise below 600 K.", "at_300_k_w_per_m_k": 0.146, "along_x_y_and_z_at_300_k_w_per_m_k": [0.129, 0.171, 0.14], "by_temperature_w_per_m_k": {"100 K": 0.137, "150 K": 0.143, "200 K": 0.145, "250 K": 0.146, "300 K": 0.146, "400 K": 0.147, "500 K": 0.147, "600 K": 0.147}, "notes_on_the_results": {"cautions": ["Its response to a field was very uneven, or off by over 10% by the program's estimate, so it was run again without the field."]}}, "run_times": ["r²SCAN+rVV10 relaxation, perturbation theory with a field and Allen–Feldman sums in our DFT code (100 atoms): 3,573 s on 16 vCPUs (AMD EPYC).", "r²SCAN+rVV10 relaxation, perturbation theory and Allen–Feldman sums in our DFT code (100 atoms): 4,170 s on 16 vCPUs (AMD EPYC)."]}